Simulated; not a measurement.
{"formula": "Tl3WBr2Cl6", "space_group": "P-1", "property": "effective masses", "method": {"name": "r²SCAN+U+rVV10 without spin–orbit coupling or phonons, as the bare bands' conductivity masses, averaged over each edge's carriers at 300 K", "program": "The DFT code and BoltzTraP2 26.3.1", "known_error": "We have no test on magnets, whose masses depend strongly on the functional and the U."}, "notes": ["A carrier's mass is the harmonic mean over directions.", "The distance to the next band is the least at one k-point, among the states within 0.1 eV of the edge.", "A density-of-states mass is that of one band with both spins which would hold as many carriers.", "Spin–orbit coupling on its heavy atoms can change the masses markedly.", "The moments are held in their order, which a real crystal may have lost at 300 K. Another order, even of nearly the same energy, can halve or double a heavy mass.", "These masses can depend strongly on the U, and with the same U two codes differed by a quarter in one of our tests. Real carriers in such a crystal may hop as small polarons, which are left out.", "Coordinates of k are in the reciprocal axes of the conventional cell.", "The remaining notes are on the crystal's structure and ground state.", "The magnetic orders were compared without spin–orbit coupling, which is strong on W, and can change which is lowest.", "r²SCAN+U+rVV10 can choose the wrong magnetic order, or give one to a crystal that really has none.", "A U can give moments to a compound with one d electron that really has none, as it does the metal SrVO₃, and VO₂, whose ions really pair.", "With a U, an order of the d orbitals can distort a crystal far more than it really does."], "caution": "Some of these results are doubtful; see the notes after them.", "structure": {"cell": {"a": 5.484, "b": 8.313, "c": 8.696, "alpha": 68.1, "beta": 81.32, "gamma": 78.93}, "sites": [["Tl", "1a", 0, 0, 0], ["Tl", "1c", 0, 0.5, 0], ["Tl", "1f", 0.5, 0, 0.5], ["W", "1g", 0, 0.5, 0.5], ["Br", "2i", 0.4376, 0.1794, 0.1114], ["Cl", "2i", 0.1284, 0.7115, 0.5815], ["Cl", "2i", 0.2664, 0.2717, 0.6782], ["Cl", "2i", 0.3019, 0.5374, 0.2816]], "relaxed_in": "r²SCAN+U+rVV10 (U = 3 eV on W)", "starting_structure": "a calculated one from the Alexandria database"}, "values": {"electron_mass_mₑ": 1.4, "electron_masses_by_direction_mₑ": {"at 17° from the normal to the ab plane": 0.83, "at 19° from [1−10]": 1.7, "at 15° from [110]": 3.2}, "electron_density_of_states_mass_mₑ": 0.94, "effective_density_of_conduction_states_at_300_K_per_cm3": 2.3e+19, "conduction_bottom_at": "zone-boundary point k = (0.5, 0, 0.5)", "distance_to_the_next_conduction_band_of_its_spin_eV": 0.08, "distance_to_the_conduction_bottom_of_the_other_spin_eV": 0.71, "hole_mass_mₑ": 0.94, "hole_masses_by_direction_mₑ": {"at 29° from the normal to the bc plane": 0.42, "along [11−1]": 2.3, "at 8° from [011]": 2.5}, "hole_density_of_states_mass_mₑ": 1.0, "effective_density_of_valence_states_at_300_K_per_cm3": 2.6e+19, "valence_top_at": "zone-boundary point k = (0.5, 0, 0.5)", "distance_to_the_next_valence_band_of_its_spin_eV": 0.13, "distance_to_the_valence_top_of_the_other_spin_eV": 0.01}, "ground_state": {"method": "r²SCAN+U+rVV10", "program": "dft", "energy_above_hull_meV_per_atom": 111, "magnetic_order": "ferromagnetic", "kind_of_order_is_decided_in_this_method": false}, "notes_on_the_results": {"notes": ["The gap of these bands, 0.45 eV, is well under HSE06's, 0.88, so their edges may be other states than the real ones, or have other shapes.", "The remaining notes are on the crystal's structure and ground state.", "The crystal's relaxation began in space group C2/m with 12 atoms in the primitive cell, and didn't keep that symmetry.", "The magnetic order is undecided, since the lowest states are too close to rank with confidence.", "The gap depends on the order: in r²SCAN+U+rVV10 and on the same k-points, another state, with opposed spins and no net moment, has a gap that is 0.10 eV wider.", "The gap in r²SCAN+U+rVV10 may be too narrow, but a U on Mo or W can also open a gap in a crystal that is really a metal."]}, "run_times": {"this_property": ["r²SCAN+U+rVV10 single point with band energies, 5 runs (12 atoms, 112 k-points, spin-polarised): from 19 s (bands at 269 k-points) to 1.9 min (bands at 320 k-points) on 16 vCPUs, summing to 4.4 min.", "BoltzTraP2, band interpolation and Boltzmann transport (12 atoms, 6 bands, 616 irreducible k-points): 7 s on 4 vCPUs (Intel Xeon).", "Together these used 71 vCPU-minutes."]}}